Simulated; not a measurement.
{"material": "P2₁/c ZrO₂(11-1) on Im-3m Nb(100)", "what": "A dielectric film's permittivity, and the inverse capacitance of its ideal interface, calculated in r²SCAN+rVV10", "check_against_measurements": "The interface capacitance from this method failed its check against measurements, so it is only an ideal, abrupt interface's and shouldn't be taken for a real device's. On six measured capacitors it did worse than guessing, being about 60 m²/F too low for two of amorphous Al₂O₃, for which sapphire stood in, and from 7 too low to 9 too high for the others. The permittivities were far better than guessing, but also missed the bars that were set beforehand: the static one through a few crystals with soft modes, and the electronic one narrowly.", "cell": {"method": "Both lattices are from r²SCAN+rVV10 in VASP, and the electrode is strained to fit the film. This is the pair's smallest fit, whose faces needn't be those that would grow. The learned potential PET-MAD, with D3's dispersion, relaxed 32 placings and chose the endings and how the two lie. r²SCAN+rVV10 in our DFT code then relaxed the stack to 0.01 eV/Å, within any symmetry that it nearly had, and with the electrode's last 3 Å held where that potential left it. The DFT runs have no spin. It wasn't searched for unstable modes, and nothing tests whether the two would react.", "film": {"bulk_lattice_lengths_A": [5.141, 5.22, 5.318], "atoms": 84, "thickness_between_outer_atoms_A": 21.9, "plane_at_the_interface_before_relaxing": "2 O"}, "electrode": {"bulk_lattice_lengths_A": [3.294, 3.294, 3.294], "atoms": 24, "thickness_between_outer_atoms_A": 8.0, "plane_at_the_interface_before_relaxing": "4 Nb", "strain_in_the_plane": "+3.1% and −0.6%"}, "shortest_distance_across": "2.15 Å, from the electrode's Nb to the film's O"}, "definitions": "The permittivity is along the film's normal. For a film of thickness t, 1/C per area is t/(ε ε₀) plus this one interface's inverse capacitance, and a capacitor's other interface adds its own. t counts from where the film would begin if all its atoms had the density of its middle, and each Å by which that plane is moved into the film adds 11.29/ε m²/F. A negative value only means that the film acts thinner than t. The added oxide thickness is the same quantity in Å of SiO₂. The electrode's imperfect screening is included. A small part of that, the Fermi level's rise within its bands, was worked out from its levels outside the program. Here t counts from 0.83 Å above the electrode's highest atom. Our DFT code's own output counts t from the input's dielectric_boundary, midway between the two sides, and lacks that small part, so it prints another value.", "with_relaxed_ions": {"method": "r²SCAN+rVV10, on 4×4 k-points with 0.15 eV of Gaussian smearing. A charged sheet over the film draws in 3×10¹² electrons per cm², and the values come from a straight line through the potential's change in the film. The ions relax in its field, at 0 K, with the film free along its normal and in shear but clamped in its plane. Constant forces cancel those that the first relaxation left.", "program": "Our DFT code (PAW, 500 eV)", "known_error": "The permittivity was a median of 4% from measurements at room temperature, on 39 crystals, but four of the five measured above 30 came out 18 to 110% too high. The inverse capacitance failed its check, and in trials on about 40 stacks a thicker film, a tighter relaxation or an electrode's finer k-mesh moved it by up to 0.8 m²/F, but for one that then fell into another structure.", "errors_from_the_lines_bend_and_any_leak_alone": {"permittivity": 0.05, "inverse_capacitance_m2_per_F": 0.02}, "static_permittivity": 19.4, "inverse_interface_capacitance_m2_per_F": -1.0, "added_oxide_thickness_A": -0.3}, "with_frozen_ions": {"method": "r²SCAN+rVV10, on 4×4 k-points with 0.15 eV of Gaussian smearing. A charged sheet over the film draws in 3×10¹² electrons per cm², and the values come from a straight line through the potential's change in the film. The ions are frozen.", "program": "Our DFT code (PAW, 500 eV)", "known_error": "The permittivity was 5% too high on average, against 36 measured crystals. This inverse capacitance wasn't compared with measurements. A k-mesh twice as fine moved it by up to 0.3 m²/F on ten electrodes. VASP repeated it within 0.5 on five of the six stacks that had a value in both codes.", "errors_from_the_lines_bend_and_any_leak_alone": {"permittivity": 0.04, "inverse_capacitance_m2_per_F": 0.2}, "electronic_permittivity": 4.83, "inverse_interface_capacitance_m2_per_F": -3.4, "added_oxide_thickness_A": -1.2}, "bulk_crystal": {"method": "The dielectric response of the film's bulk crystal in r²SCAN+rVV10, along the film's normal, at 0 K and in a fixed cell", "program": "our DFT code", "known_error": "Against measurements, the electronic value was 5% too high on average (41 crystals). The static one was a median of 5% off (43), but up to 60% too high where a mode is soft, and over three times too high in rutile.", "pressure_at_this_lattice_GPa": -0.6, "static_permittivity": 19.4, "electronic_permittivity": 4.82}, "structure": {"about": "As relaxed above. The first 84 atoms are the film's.", "cell_in_the_plane_A": [[6.774, 0.0], [3.25, 6.566]], "symbols": "O O O Zr O Zr Zr O Zr O O O O O O Zr O Zr Zr O Zr O O O O O O Zr O Zr Zr O Zr O O O O O O Zr O Zr Zr O Zr O O O O O O Zr O Zr Zr O Zr O O O O O O Zr O Zr Zr O Zr O O O O O O Zr O Zr Zr O Zr O O O Nb Nb Nb Nb Nb Nb Nb Nb Nb Nb Nb Nb Nb Nb Nb Nb Nb Nb Nb Nb Nb Nb Nb Nb", "positions_A": "7.72 4.51 36.59; 4.73 3.63 36.15; 6.22 0.28 36.05; 2.71 4.59 35.71; 2.55 2.46 35.70; 4.57 1.68 35.44; 1.23 0.97 35.16; 3.19 0.08 35.42; 6.34 4.58 35.17; 6.54 2.42 34.65; 4.33 5.55 34.45; 8.30 4.68 34.10; 4.32 1.99 33.47; 1.52 1.25 33.08; 6.08 4.38 32.87; 6.30 2.18 32.53; 6.10 0.13 32.41; 4.56 5.75 32.31; 8.04 5.13 32.11; 3.24 4.21 31.97; 3.02 2.18 31.84; 3.28 -0.02 31.53; 7.82 3.09 31.33; 4.98 2.30 30.96; 4.34 6.22 30.28; 8.29 5.39 29.90; 2.80 1.97 29.70; 6.29 6.31 29.38; 6.09 4.27 29.26; 8.06 3.38 29.11; 4.78 2.72 28.95; 6.75 1.82 28.82; 9.80 6.34 28.71; 3.27 4.13 28.37; 4.55 0.70 28.18; 4.99 6.44 27.80; 7.85 3.82 27.12; 5.03 3.00 26.74; 9.57 6.13 26.55; 3.04 3.92 26.22; 2.83 1.87 26.11; 4.81 0.97 25.97; 1.53 0.31 25.80; 6.75 5.98 25.66; 6.54 3.94 25.53; 6.80 1.73 25.22; 4.55 4.86 25.01; 8.50 4.05 24.63; 4.60 1.40 23.97; 1.78 0.59 23.58; 6.31 3.73 23.38; 6.57 1.51 23.07; 9.61 6.04 22.92; 4.80 5.14 22.78; 8.30 4.48 22.63; 3.49 3.57 22.50; 3.29 1.53 22.39; 6.79 5.89 22.04; 1.29 2.46 21.85; 5.25 1.65 21.50; 4.60 5.52 20.77; 8.55 4.74 20.41; 3.06 1.31 20.24; 6.56 5.66 19.86; 6.36 3.62 19.68; 1.55 2.73 19.66; 5.04 2.02 19.51; 7.01 1.16 19.38; 3.29 5.70 19.18; 3.54 3.47 18.92; 4.81 0.03 18.67; 5.29 5.87 18.26; 8.18 3.08 17.61; 5.17 2.26 17.35; 3.04 5.41 17.08; 3.30 3.22 16.79; 3.25 1.19 16.15; 5.21 0.28 16.34; 5.07 6.25 16.20; 7.14 5.23 16.02; 6.60 3.23 16.25; 7.18 1.20 15.99; 4.78 4.23 15.72; 2.27 3.25 14.71; 8.87 6.49 6.00; 7.22 4.85 7.44; 8.88 6.50 9.06; 7.22 4.87 10.75; 8.85 6.51 12.40; 7.42 4.85 13.90; 5.48 6.49 6.00; 3.83 4.85 7.44; 5.49 6.50 9.06; 3.85 4.85 10.77; 5.48 6.48 12.43; 3.72 4.74 13.87; 2.17 3.21 6.00; 7.28 1.57 7.44; 2.16 3.21 9.04; 7.26 1.56 10.76; 2.17 3.19 12.25; 7.27 1.61 13.88; 5.55 3.21 6.00; 3.90 1.57 7.44; 5.55 3.21 9.06; 3.90 1.56 10.77; 5.56 3.20 12.38; 3.67 1.57 13.98"}, "notes_on_the_results": {"warnings": ["At the interface, 1 O of the film's atoms lost at least half of their bonds within it."]}, "run_times": ["structure search with the learned potential PET-MAD and D3 (108 atoms): 222 s on 16 vCPUs (AMD EPYC).", "r²SCAN+rVV10 relaxation of the stack in our DFT code (108 atoms): 644 s on 16 vCPUs (AMD EPYC).", "r²SCAN+rVV10 gating of the stack with frozen ions in our DFT code (108 atoms): 508 s on 16 vCPUs (AMD EPYC).", "r²SCAN+rVV10 gating of the stack with relaxed ions in our DFT code (108 atoms): 1,596 s on 32 vCPUs (AMD EPYC).", "r²SCAN+rVV10 dielectric response of the bulk crystal in our DFT code (12 atoms): 55 s on 16 vCPUs (AMD EPYC)."]}